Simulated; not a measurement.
{"formula": "CaLaTeSe", "space_group": "R3m", "property": "relaxed structure and formation energy", "method": {"name": "r²SCAN+rVV10", "program": "dft"}, "notes": ["A learned potential took the relaxation's first steps, and DFT finished it. No distortion of lower symmetry was looked for, except any that an order of spins or orbitals brings, so the crystal may be unstable against one.", "The values with spin–orbit coupling rest on a further run, with no atom moved. All the others leave it out.", "The hull is built from a list of measured and predicted phases of these elements, in the same method. Most of those were relaxed by a learned potential and then loosely by DFT, which in a few left the potential's cell as it was.", "The states at the Fermi level are averaged over about 0.1 eV.", "Our list of phases has no other structure of this formula, so none was compared."], "structure": {"cell": {"a": 4.341, "c": 21.821}, "sites": [["Ca", "3a", 0, 0, 0], ["La", "3a", 0, 0, 0.4873], ["Te", "3a", 0, 0, 0.2469], ["Se", "3a", 0, 0, 0.7392]], "relaxed_in": "r²SCAN+rVV10", "before_relaxation": {"source": "a calculated one from the Alexandria database", "space_group": "R3m", "cell": {"a": 4.363, "c": 21.984}, "sites": [["Ca", "3a", 0, 0, 0], ["La", "3a", 0, 0, 0.4871], ["Te", "3a", 0, 0, 0.2462], ["Se", "3a", 0, 0, 0.7395]]}}, "values": {"formation_energy_eV_per_atom": -2.035, "energy_above_hull_meV_per_atom": 66, "cohesive_energy_eV_per_atom": 4.95, "band_gap_eV": 0.0, "states_at_fermi_level_per_eV_per_atom": 0.46, "unenhanced_sommerfeld_coefficient_mJ_per_K2_per_mol_of_atoms": 1.09, "density_g_per_cm3": 5.39, "volume_Å3_per_atom": 29.68, "magnetic_order": "none", "formation_energy_with_spin_orbit_eV_per_atom": -2.031, "band_gap_with_spin_orbit_eV": 0.0, "states_at_fermi_level_with_spin_orbit_per_eV_per_atom": 0.46, "dimensions_of_bonding": 3, "is_polar": true, "nearest_neighbours_Å": {"Ca–Se": 2.96, "La–Se": 3.07, "Ca–Te": 3.14}, "neighbours": {"Ca": "3 Se at 2.96 Å and 3 Te at 3.14 Å [CaSe₃Te₃ octahedron, angles 88 to 94°]", "La": "3 Se at 3.07 Å and 3 Te at 3.22 Å [LaSe₃Te₃ octahedron, angles 85 to 93°]", "Te": "3 Ca at 3.14 Å and 3 La at 3.22 Å", "Se": "3 Ca at 2.96 Å and 3 La at 3.07 Å"}, "lowest_mixture_of_other_formulas": [{"formula": "CaTe", "space_group": "Fm-3m", "share_of_atoms": 0.5, "formation_energy_eV_per_atom": -1.927, "structure_is_from": "the Materials Project"}, {"formula": "LaSe", "space_group": "Fm-3m", "share_of_atoms": 0.5, "formation_energy_eV_per_atom": -2.274, "structure_is_from": "the Materials Project"}], "energy_above_that_mixture_meV_per_atom": 66}, "notes_on_the_results": {"notes": ["Through its 3 Te and 3 Se, Ca shares edges with 6 Ca and 6 La, and corners with 6 La. Through its 3 Te and 3 Se, La shares edges with 6 Ca and 6 La, and corners with 6 Ca.", "The formation energy is relative to fcc Ca, double hcp La, trigonal Te and trigonal Se.", "No lower state came from starting with parallel or opposed spins. The first, coarse run had moments, which died in the relaxation."], "on_the_method": {"known_error": "On compounds with a large volume per atom in our tests, it missed measured formation enthalpies by 0.06 eV per atom and volumes by 1.7% on average. Its competing phases and elements may have used any of our builds. Put on one zero, their energies agreed within 0.13 meV per atom in nine of ten, but about one magnetic run in fifty ended in another state."}}, "run_times": {"relaxation_and_ground_state": ["The learned potential PET-MAD, first guess at the structure, which DFT may not use (4 atoms): 10 s on 4 vCPUs (AMD EPYC).", "r²SCAN+rVV10 single point, 6 runs: from 8 s (4 atoms, 256 k-points, light settings) to 15 s (8 atoms, 128 k-points, spin-polarised, light settings) on 4 vCPUs (AMD EPYC), summing to 62 s.", "r²SCAN+rVV10 single point, 2 runs (8 atoms, 128 k-points, spin-polarised, light settings): 7 to 9 s each on 16 vCPUs (AMD EPYC).", "r²SCAN+rVV10 relaxation, 3 runs (4 atoms, 5 steps): from 10 s (392 k-points, spin-polarised) to 24 s (2,025 k-points) on 16 vCPUs (AMD EPYC), summing to 47 s.", "r²SCAN+rVV10 single point with band energies (4 atoms, 400 k-points, bands at 229 k-points): 17 s on 4 vCPUs (AMD EPYC).", "r²SCAN+rVV10 single point with density of states (4 atoms, 1,323 k-points): 13 s on 16 vCPUs (AMD EPYC).", "r²SCAN+rVV10+SOC single point with density of states (4 atoms, 1,323 k-points): 21 s on 16 vCPUs (AMD EPYC).", "Together these used 32 vCPU-minutes."]}}